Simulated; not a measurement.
{"step": "SiH2I2* → SiHI2* + H*", "covered_by": "PF3*, 5 in the cell, or 4.3 a nm²", "face": "CoSi(100)", "about": "Part of a network of reactions for the thermal atomic layer deposition of CoSi on itself. The slab was cut from the crystal at rev-vdW-DF2's lattice (a = 4.419 Å), and is 7.5 Å thick, with its lowest 50% of atoms held and Co and Si outermost. In rev-vdW-DF2 it had the lowest surface energy, by only 1 to 3%, of 29 endings of 6 low-index faces that aren't polar, each in its smallest cell, at chemical potentials midway between those of the film's equilibria with its two neighbouring solids. In rev-vdW-DF2's tests of this slab with Cl, CO and an adatom, a finer k-mesh than the energies' moved an energy of adsorption by up to 0.008 eV (0.5%), a wider cell (where the site was the same) by 0.005 eV (0.3%), and more held layers by 0.01 eV (0.7%), where the percentages are of those energies' mean size. The clean slab has no moment in rev-vdW-DF2, but r²SCAN+rVV10 has a magnetic state that is 20 meV an atom lower, which isn't used.", "method": "Plane-wave PAW DFT in our DFT code. rev-vdW-DF2 made the structures and vibrations, from starts that learned potentials proposed, and r²SCAN+rVV10, optB88-vdW and RPBE are single points on those structures. optB88-vdW is close kin to rev-vdW-DF2, so their agreement shows little. RPBE has no dispersion, so it binds large fragments too weakly, to the slab and to each other. A star marks what is adsorbed. Energies are electronic, with no zero-point energy unless they say so. PET-MAD ran with D3 dispersion. The slab is Co48Si48, with its lowest 48 atoms held, in a cell of 1.17 nm² by 25 Å, with a dipole correction. Its k-mesh is 2×2 shifted for structures and 3×3 for energies, which are extrapolated from a Gaussian smearing of 0.2 eV. Each energy had a search for lower electronic states. rev-vdW-DF2's also tested for a magnet, and the other methods have spin only where it found one. In a bond or a structure the slab's atoms are marked (s) and the layer's (l), and z is from the slab's highest atom under the layer alone. Atoms count as bonded within 1.22 times the sum of their covalent radii plus 0.1 Å, and hollows of different stacking aren't told apart. Wavenumbers are with the slab held still, so by the reduced mass the stretch of a bond to one of its atoms is too low, by up to about half where that atom is much the lighter. The layer is held still too, so the stretch of a heavy atom's bond to one of its light atoms can be several times too low. The layer's copies are spectators, and whatever the equation names is added to them. Every structure has that same count, which stay whole on the slab but are arranged anew, and its energy is taken against the layer alone, as its own search arranged it, which needn't be the lowest way. What is added can squeeze the spectators into the rest of a small cell, which can cost more than on a wide face at this coverage. Only a metal atom that is added, bare or in a complex, may bond to spectators, and not if one of its ligands is their like. Any other bond to one counts as another species, and so as another step. Whether such a layer would form, or last at a process's temperature, isn't tested here. Each reactant and product is at its lowest found, in a cell of its own with the whole layer. But SiH2I2* was sought by landing the free molecule, so a lower form may lie behind a barrier. A path may pass through such a form, and the values still count from the given one.", "the_layer_alone_in_rev-vdW-DF2": {"copies_by_their_bonds": {"P to 1 Co": 5}}, "search": "The learned potential PET-MAD began 18 scans and 40 guesses with the bonds half made, tried tops in 80 further arrangements of the spectators, and refined the lowest. DFT tried 2 of its lowest paths, and a lower one may exist. Moves between sites, of the spectators too, are taken to be faster than the step.", "known_errors": ["Against 15 barriers of small molecules on Ru, Rh, Ir and NiAl, derived from measurements (three are those of functionals that match molecular beams, one of them RPBE), the mean absolute error was 0.41 eV (46% of the mean size) in rev-vdW-DF2, 0.50 (55%) in r²SCAN+rVV10, 0.35 (39%) in optB88-vdW and 0.16 (18%) in RPBE. On average rev-vdW-DF2 put the 7 from the gas 0.56 eV (77%) too low, the 5 splittings on the surface 0.29 eV (31%) too low and the 3 recombinations 0.28 eV (22%) too high. In rev-vdW-DF2, 29 differences between them of over 0.2 eV (0.87 on average) were 58% off, and 86% had the right sign. So rev-vdW-DF2 missed our pass mark (0.2 eV and 25%, with differences under 50% off and 85% right in sign). RPBE met it. Trends between faces are barely tested. No measured case had a halogen, a precursor or a large ligand, or was on Mo or a silicide.", "That check is of clean faces. Among spectators only two values were checked, water's binding among O on Ru and CO's barrier to burning among O on Rh (with 0.44 of a layer, against the measured 0.5), and the mean absolute error was 0.18 eV (20% of the mean size) in rev-vdW-DF2, 0.33 (37%) in r²SCAN+rVV10, 0.18 (21%) in optB88-vdW and 0.27 (30%) in RPBE. These are too few for a pass.", "A lower arrangement may exist. A fragment that is no step's reactant has seldom had such a start.", "Of 161 random states and tops on covered faces, a search twice as long from another seed found one lower by over 0.1 eV for 29 (18%), by 1.12 eV at most, and only a higher one for 25. It found one for 1 of the 2 that had none.", "In 14 random cases with no spin in the narrower cells, VASP's r²SCAN+rVV10 gave the saddles' heights over their two ends within 0.008 eV of this program's on average (1.0% of their mean size), and 0.04 eV at worst."], "outcome": "The top is a saddle that was converged on DFT's forces, with a negative curvature along its mode. DFT relaxations from its two sides gave the structures before and after it. Those could stop at 0.05 eV/Å, so either may be a shelf and no true minimum.", "top_above_the_reactants_eV": {"covered": {"rev-vdW-DF2": 0.34, "r²SCAN+rVV10": 0.15, "optB88-vdW": 0.48, "RPBE": 1.13, "range": "0.98 eV, 187% of their mean size (0.33 eV without RPBE)"}, "clean": {"rev-vdW-DF2": 0.61, "r²SCAN+rVV10": 0.73, "optB88-vdW": 0.56, "RPBE": 0.61}}, "top_above_the_free_molecule_eV": {"covered": {"rev-vdW-DF2": -0.58, "r²SCAN+rVV10": -0.91, "optB88-vdW": -0.58, "RPBE": 1.41, "range": "2.32 eV, 267% of their mean size (0.33 eV without RPBE)", "signs": "differ, but only by RPBE's"}, "clean": {"rev-vdW-DF2": -1.89, "r²SCAN+rVV10": -2.0, "optB88-vdW": -1.84, "RPBE": -0.61}}, "top_above_the_products_eV": {"covered": {"rev-vdW-DF2": 0.39, "r²SCAN+rVV10": 0.37, "optB88-vdW": 0.45, "RPBE": 0.34, "range": "0.11 eV, 28% of their mean size (0.08 eV without RPBE)"}, "clean": {"rev-vdW-DF2": 0.84, "r²SCAN+rVV10": 1.01, "optB88-vdW": 0.65, "RPBE": 0.77}}, "reaction_energy_eV": {"covered": {"rev-vdW-DF2": -0.04, "r²SCAN+rVV10": -0.22, "optB88-vdW": 0.03, "RPBE": 0.79, "range": "1.01 eV, 374% of their mean size (0.25 eV without RPBE)", "signs": "differ, but only by RPBE's"}, "clean": {"rev-vdW-DF2": -0.23, "r²SCAN+rVV10": -0.28, "optB88-vdW": -0.1, "RPBE": -0.15}}, "rise_of_the_top_from_the_clean_face_eV": {"rev-vdW-DF2": 1.32, "r²SCAN+rVV10": 1.09, "optB88-vdW": 1.25, "RPBE": 2.02, "range": "0.93 eV, 65% of their mean size (0.23 eV without RPBE)", "signs": "agree"}, "entrance": "PET-MAD pressed the molecule through the layer onto the slab and lifted it off in several ways, and DFT relaxed only the highest point of the lowest one or two, with the height of its centre held and springs that keep its bonds from stretching far, which can raise it. A point whose layer then moved by over 0.8 Å is passed over, so the easiest way in may be lower. It lay 3.2 Å from the slab, and at -0.55 eV against the free molecule in rev-vdW-DF2. So no clear barrier over the gas was seen, but the potential may hide one further in. The layer moved by up to 0.3 Å in that relaxation, so a point further in may lie higher.", "rates": {"about": "By transition-state theory, at kT/h over the highest in free energy of the top and the two sides, with no tunnelling, diffusion or count of equivalent paths. Where two fragments meet, a constant is per site, and is to be multiplied by both coverages. The adsorbate's atoms vibrate harmonically on a rigid slab, with imaginary modes and those under 50 cm⁻¹ raised to that, which understates the entropy of what is loosely bound. They leave out the layer's own vibrations and the entropy of its arrangements.", "°C": [200, 300, 400], "forward": {"rev-vdW-DF2_zero_point_change_to_the_top_eV": -0.07, "rev-vdW-DF2_prefactor_over_the_top_at_300_°C_per_s": "2.3e+12", "log10_rate_constant_per_s": {"rev-vdW-DF2": [9.4, 10.0, 10.4], "r²SCAN+rVV10": [11.5, 11.7, 11.8], "optB88-vdW": [8.0, 8.8, 9.3], "RPBE": [1.1, 3.1, 4.5], "range": [10.4, 8.6, 7.3], "range_without_RPBE": [3.5, 2.9, 2.5]}}, "backward": {"rev-vdW-DF2_zero_point_change_to_the_top_eV": -0.02, "rev-vdW-DF2_prefactor_over_the_top_at_300_°C_per_s": "6.5e+12", "log10_rate_constant_per_s": {"rev-vdW-DF2": [8.9, 9.6, 10.1], "r²SCAN+rVV10": [9.1, 9.8, 10.3], "optB88-vdW": [8.2, 9.1, 9.6], "RPBE": [9.5, 10.1, 10.5], "range": [1.3, 1.0, 0.9], "range_without_RPBE": [0.9, 0.7, 0.7]}}, "from_the_gas": {"about": "Of an ideal gas that is trapped at every collision, and then either leaves or takes this step, on 15 sites a nm². It assumes a free way to where the path begins, which may be a ready hole in the layer, so the real chance may be orders of magnitude lower.", "collisions_per_site_and_s_at_10_Pa": [4800.0, 4400.0, 4000.0], "log10_chance_per_collision_if_the_way_in_is_free": {"rev-vdW-DF2": [0.0, -0.1, -0.4], "r²SCAN+rVV10": [0.0, 0.0, 0.0], "optB88-vdW": [0.0, -0.1, -0.4], "RPBE": [-19.7, -17.0, -15.0], "range": [19.7, 17.0, 15.0], "range_without_RPBE": [0.0, 0.1, 0.4]}}}, "in_rev-vdW-DF2": {"apart": {"SiH2I2*": "I to 1 Co", "H*": "H to 1 Co", "SiHI2*": "Si to 1 Co; I to 1 Si"}, "along_the_path": {"before": {"eV_against_the_top_on_the_structures_mesh": -0.14, "parting_Si2–H4_Å": 1.8, "bonded": "Si to 1 Co; H to 1 Co; I to 1 Si"}, "top": {"eV_against_the_top_on_the_structures_mesh": 0.0, "parting_Si2–H4_Å": 2.3, "bonded": "Si to 1 Co; H to 1 Co; I to 1 Si"}, "after": {"eV_against_the_top_on_the_structures_mesh": -0.04, "parting_Si2–H4_Å": 2.57, "bonded": "Si to 1 Co; H to 2 Co; I to 1 Si"}}, "at_the_top": {"bonds_to_the_slab_Å": {"Si2–Co(s)": [2.24], "H4–Co(s)": [1.54], "I5–Si(s)": [2.99]}, "own_bonds_Å": {"I1–Si2": 2.49, "Si2–H3": 1.49, "Si2–I5": 2.56}, "bader_charge_e": -0.01, "bader_charges_e": {"I1": -0.41, "Si2": 1.55, "H3": -0.61, "H4": -0.18, "I5": -0.36}, "work_function_eV": {"the_layer_alone": 5.52, "with_it": 5.55}, "wavenumbers_cm-1": "407i 41 57 63 73 77 105 229 306 367 397 705 744 1747 2186", "to_the_nearest_spectators_Å": ["I1–F(l) 3.15", "I5–F(l) 3.17", "I1–F(l) 3.23"], "structure_Å": "I1 0.00 0.00 4.19; Si2 -1.09 -1.04 2.21; H3 -1.02 -2.46 2.65; H4 0.56 -0.39 0.74; I5 -3.53 -0.55 2.79; Co(s) -0.77 -0.66 0.02; Si(s) -3.00 0.37 -0.01; F(l) 0.64 2.64 2.61; F(l) -6.60 -1.28 3.14; F(l) 1.71 -2.30 2.69"}}, "notes": ["SiH2I2* is bound differently on the clean face (I to 1 Co; Si to 1 Co and 1 Si; H to 1 Co; I to 1 Co and 1 Si), so the two faces' values are of unlike states.", "On the clean face, the Si–H distance is already 2.03 Å in the minimum before the saddle, which is past what counts as a bond. ", "In RPBE the reactant lies above the free molecule at this structure, so barriers and rates from that state mean little there."], "doubts": ["Some of these results are doubtful; see the notes after them."], "notes_on_the_results": {"doubts": ["In rev-vdW-DF2 1 of 4 starts of SiH2I2* on the clean face didn't stay as they were. The lowest of those became SiHI2* + H*, 0.06 eV below the given state, which may be short-lived.", "On PET-MAD 35 of 112 starts of SiH2I2* on the clean face broke up, so it may split as it lands. Its state is only the lowest that stayed whole."]}, "run_times": ["a search for a fragment's layers with the learned potential PET-MAD (132 atoms): 3,594 s on 16 vCPUs (AMD EPYC).", "anneals by molecular dynamics, and relaxations with a learned potential, and not DFT (116 atoms): 90 s on one shared H100.", "relaxations with a learned potential, and not DFT (116 atoms): 2 s on one shared H100.", "rev-vdW-DF2 relaxation of a slab in our DFT code, 5 runs (116 atoms): 123 to 266 s each on 16 vCPUs (AMD EPYC).", "rev-vdW-DF2 single point on a slab in our DFT code, with a search for lower electronic states, 3 runs (116 to 121 atoms): 25 to 815 s each on 16 vCPUs (AMD EPYC).", "a search for a fragment's poses with the learned potential PET-MAD (101 atoms): 1,307 s on 16 vCPUs (AMD EPYC).", "a search for a step's saddles with the learned potential PET-MAD, 2 runs (101 to 121 atoms): 2,376 to 2,839 s each on 16 vCPUs (AMD EPYC).", "a search for a fragment's poses among spectators with the learned potential PET-MAD (121 atoms): 968 s on 16 vCPUs (AMD EPYC).", "rev-vdW-DF2 search for a saddle and its ends in our DFT code, with the learned potential PET-MAD choosing the steps (121 atoms): 930 s on 16 vCPUs (Intel Xeon).", "r²SCAN+rVV10 single point on a slab in our DFT code, with a search for lower electronic states, 2 runs (116 to 121 atoms): 163 to 342 s each on 16 vCPUs (AMD EPYC, Intel Xeon).", "optB88-vdW single point on a slab in our DFT code, with a search for lower electronic states, 2 runs (116 to 121 atoms): 99 to 204 s each on 16 vCPUs (AMD EPYC, Intel Xeon).", "RPBE single point on a slab in our DFT code, with a search for lower electronic states, 2 runs (116 to 121 atoms): 47 to 68 s each on 16 vCPUs (AMD EPYC).", "rev-vdW-DF2 force constants of an adsorbate by finite differences in our DFT code (121 atoms): 438 s on 16 vCPUs (AMD EPYC)."]}